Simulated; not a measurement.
{"material": "amorphous Si₆₇B₃₃ oxide", "nominal_atomic_percent": {"B": 11.64, "O": 64.73, "Si": 23.63}, "how_its_cells_were_made": "The learned potential PET-MAD-S 1.6 cooled 6 melts of about 102 atoms (starting temperature 4200 to 4500 K) at 120 K/ps, with its pressure corrected to DFT's, to 45% of their starting temperature, and then to 300 K in a few ps. VASP, in r²SCAN+rVV10 without spin, then relaxed each glass's atoms and volume at 0 K. Springs kept the hot anions from pairing. So fast a quench leaves more disorder than a real glass has, and the composition may really crystallise or unmix.", "caution": "Some of these results are doubtful; see the notes after them.", "cell": "Number 2 of 6. One cell's values scatter about the glass's.", "atoms_in_the_cell": {"B": 12, "O": 66, "Si": 24}, "structure": {"method": "A learned potential's quench, last relaxed in r²SCAN+rVV10 by our DFT code.", "cubic_cell_side_angstrom": 11.518, "positions_angstrom": {"B": [[5.34, 9.93, 1.51], [0.03, 4.58, 10.8], [2.61, 5.37, 2.08], [3.21, 1.78, 4.03], [10.04, 10.74, 8.44], [6.48, 5.29, 6.98], [3.6, 1.29, 9.42], [10.4, 5.25, 4.47], [1.16, 9.71, 3.52], [0.64, 2.32, 7.88], [10.27, 0.89, 10.24], [1.0, 10.57, 7.7]], "O": [[0.06, 1.51, 5.01], [1.21, 0.09, 6.83], [3.87, 2.51, 8.86], [2.42, 4.11, 1.61], [0.61, 8.47, 3.31], [9.88, 5.59, 3.25], [10.74, 3.96, 4.74], [6.81, 10.72, 8.94], [11.13, 1.99, 8.45], [1.77, 1.81, 0.7], [4.54, 7.21, 4.46], [7.93, 3.98, 10.54], [8.86, 5.61, 0.84], [5.36, 6.06, 6.71], [7.18, 8.77, 4.18], [2.3, 1.02, 9.76], [9.47, 1.91, 3.57], [10.96, 7.11, 1.36], [4.14, 9.39, 1.13], [8.33, 6.5, 9.9], [9.56, 1.99, 10.62], [2.09, 10.77, 0.13], [10.39, 5.02, 10.26], [1.72, 2.75, 7.3], [1.22, 4.89, 10.18], [0.37, 5.43, 7.69], [11.35, 10.39, 8.33], [3.87, 5.9, 2.17], [5.64, 10.95, 4.27], [6.48, 3.95, 6.81], [6.95, 1.57, 10.14], [5.46, 11.29, 1.7], [6.9, 1.5, 3.25], [6.76, 9.99, 6.43], [7.52, 8.32, 8.31], [6.22, 1.41, 7.61], [2.13, 10.21, 2.69], [1.92, 7.18, 8.91], [1.78, 8.28, 0.95], [6.41, 9.1, 1.71], [2.58, 0.77, 4.67], [2.03, 9.7, 7.93], [4.62, 0.42, 9.58], [0.34, 2.7, 2.69], [5.03, 4.64, 4.13], [11.45, 0.54, 10.84], [4.06, 3.28, 6.37], [8.36, 2.73, 8.26], [0.67, 7.82, 6.7], [7.91, 2.1, 5.68], [2.8, 3.09, 4.18], [3.35, 7.79, 6.77], [7.63, 5.86, 7.42], [1.53, 6.11, 2.49], [3.01, 5.46, 5.51], [0.04, 3.87, 0.43], [8.23, 11.23, 4.58], [9.59, 11.5, 9.46], [4.31, 1.54, 3.26], [6.36, 6.63, 2.76], [9.86, 7.14, 7.79], [9.11, 10.24, 7.56], [0.7, 10.45, 4.56], [10.54, 6.19, 5.44], [2.93, 4.87, 8.24], [8.63, 7.78, 2.28]], "Si": [[6.98, 10.22, 4.86], [8.14, 1.32, 4.28], [6.15, 0.66, 9.06], [7.26, 2.56, 7.08], [5.58, 0.57, 3.1], [7.56, 9.84, 7.82], [8.35, 6.95, 8.35], [3.18, 3.37, 7.71], [0.85, 7.5, 2.02], [9.57, 6.51, 1.96], [11.09, 6.62, 6.89], [8.23, 2.54, 9.88], [8.87, 5.27, 10.79], [1.58, 5.6, 8.77], [1.99, 8.13, 7.59], [1.14, 0.34, 5.24], [4.08, 6.66, 5.92], [7.12, 8.07, 2.73], [2.56, 9.68, 1.2], [1.14, 3.14, 1.37], [1.5, 0.65, 11.13], [10.9, 2.54, 3.97], [4.96, 6.09, 3.34], [3.75, 4.1, 5.01]]}}, "density": {"method": "The volume that VASP's r²SCAN+rVV10 gave after the learned potential's quench.", "known_error": "It was 4% from the measured density (root mean square) in 45 oxide glasses and dense films.", "g_per_cm3": 2.02}, "thermal_conductivity": {"method": "Calculated by the harmonic theory of Allen and Feldman, in r²SCAN+rVV10 without spin, by our plane-wave PAW DFT code. That relaxed the cell's atoms again at its volume, to 0.003 eV/Å, and found its force constants by perturbation theory, at 500 eV and Γ. They were interpolated to 4×4×4 wavevectors, with the long-ranged forces of the Born charges. A mode's diffusivity sums its couplings to the others by the heat flux, and we gave that sum's delta function a Gaussian's standard deviation of 1.6 meV, which is four spacings of the lower half of the modes. The modes have Bose–Einstein statistics, and the structure is frozen at every temperature. Anharmonicity, the long free paths of sound waves, any electrons' heat and a film's interfaces are left out.", "known_error": "It usually reads low, and it failed its check on films. For about 55 bulk oxide glasses at room temperature, it gave a median 0.8 of the measured value, and 0.65 to 1.1 for eight in ten. About a quarter of those were measured as diffusivities, which we multiplied by our own heat capacities. For 19 oxide and nitride films the median was 0.8 too, but that range was 0.5 to 1.6, and it predicted the changes between one laboratory's films no better than assuming none. In–Zn and In–Ga–Zn oxides read 0.45 to 0.75, and no oxide of Hf or Zr could be checked. Other temperatures are nearly unchecked, and the cold values can be much lower still, as Si₃N₄'s was at 100 K.", "at_300_k_w_per_m_k": 0.743, "along_x_y_and_z_at_300_k_w_per_m_k": [0.789, 0.851, 0.59], "by_temperature_w_per_m_k": {"100 K": 0.38, "150 K": 0.516, "200 K": 0.614, "250 K": 0.687, "300 K": 0.743, "400 K": 0.825, "500 K": 0.878, "600 K": 0.915}}, "dielectric_response": {"method": "Perturbation theory in r²SCAN+rVV10 by our DFT code, on a shifted 2×2×2 mesh, with the ions' part from the harmonic modes at Γ. One soft mode can dominate that part in a cell.", "known_error": "These weren't themselves checked against measurements. In 356 oxide cells both constants were a median 2% above those of a method in VASP, whose static constant erred by about 25% against measured oxides. That one was 1.6 to 1.8 times too high for five of nine films with much La or Zr, and only 0.4 to 0.6 of the four highest measured constants, those of Nb₂O₅, SrTa₂O₆, LaLuO₃ and a bismuth borate.", "electronic_dielectric_constant": 2.08, "static_dielectric_constant": 3.48, "mean_born_charges_e": {"B": 2.2, "O": -1.56, "Si": 3.19}}, "notes_on_the_results": {"caution": ["In this cell, as last relaxed in r²SCAN+rVV10 by our DFT code, boron has only two neighbours within 2 Å at 1 of 12 sites. The learned potential's fast quench often leaves such atoms, which a real glass needn't have. In r²SCAN+rVV10, cells with them typically have a harmonic mode at 1,800 to 2,100 cm⁻¹, which cells without them lack."]}, "run_times": ["r²SCAN+rVV10 relaxation, perturbation theory with a field and Allen–Feldman sums in our DFT code (102 atoms): 488 s on 16 vCPUs (AMD EPYC)."]}